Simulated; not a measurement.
{"formula": "Gd0.75Y0.25NbO4", "space_group": "C2/c", "property": "random alloy", "of": {"alloy": "Gd1-xYxNbO4", "x": 0.25}, "method": {"name": "r²SCAN on a special quasirandom cell of 96 atoms, at 0 K and without the entropy of mixing; the gap is HSE06's without spin–orbit coupling, from that cell's highest filled level to its lowest empty one", "program": "The DFT code, and icet 4.0 for the arrangement"}, "notes": ["The gap is that of one small arrangement, whose outermost levels may lie on a few atoms, so it can differ in a larger cell.", "In our tests two codes' mixing energies differed by up to 1.3 meV per atom, which here would be 0.04 eV in the interaction parameter.", "r²SCAN can choose the wrong magnetic order for an end member, or give one to a crystal that really has none.", "The cell holds only 4 Y atoms, so it is a rough stand-in for a random alloy.", "The distances are means over each shared site's 8 nearest atoms.", "Our list of phases has no other structure of this formula, so none was compared."], "structure": {"cell": {"a": 7.139, "b": 11.085, "c": 5.12, "beta": 131.72}, "sites": [[{"Gd": 0.75, "Y": 0.25}, "4e", 0, 0.1285, 0.25], ["Nb", "4e", 0, 0.6077, 0.25], ["O", "8f", 0.1581, 0.2906, 0.6615], ["O", "8f", 0.2452, 0.4674, 0.1976]], "relaxed_in": "r²SCAN", "starting_structure": "one between the relaxed GdNbO4 and YNbO4, both begun in the structure of GdNbO4, which is a calculated one from the Materials Project"}, "values": {"band_gap_eV": 5.25, "mixing_energy_meV_per_atom": 0.5, "interaction_parameter_eV_per_shared_site": 0.017, "formation_energy_eV_per_atom": -3.424, "net_spin_moment_μB_per_atom": 0.0, "mean_sizes_of_spin_moments_in_atomic_spheres_μB": {"Gd": 6.88}, "density_g_per_cm3": 6.52, "volume_Å3_per_atom": 12.6, "volume_above_vegards_law_percent": 0.0, "mean_nearest_neighbour_distances_Å": {"Gd–O": 2.39, "Y–O": 2.37}}, "ground_state": {"method": "r²SCAN", "program": "dft", "energy_above_hull_meV_per_atom": 1}, "notes_on_the_results": {"notes": ["The cell's spins were started in the antiferromagnetic order that was found for GdNbO4. No other start was tried, so a lower state may exist, and a real alloy's spins may be disordered. The mixing energy is taken from each end member's own lowest state, which for YNbO4 has no moments.", "The search for the arrangement kept half of the Y atoms on the sites of each direction of spin, as a random alloy has them on average.", "The structure is the supercell's average, in GdNbO4's symmetry, and the atoms lie up to 0.03 Å from its sites. A learned potential took the relaxation's first steps, and DFT finished it.", "The formation energy is relative to ferromagnetic hcp Gd, hcp Y (ferromagnetic in r²SCAN, unlike the real metal; the moments lower it by about 40 meV per atom), bcc Nb and O₂ molecules."], "on_the_method": {"known_error": "In our tests on 35 oxides of early transition metals to which it gave over 4 eV, HSE06's gap was always wider than the measured one, mostly an edge of absorption, by 1.0 eV on average."}}, "run_times": {"this_property": ["r²SCAN single point, 11 runs: from 9 s (12 atoms, 60 k-points, spin-polarised, light settings) to 50 s (12 atoms, 256 k-points, spin-polarised) on 4 vCPUs, summing to 3.5 min.", "r²SCAN single point, 7 runs (spin-polarised): from 9 s (24 atoms, 30 k-points, light settings) to 34 min (96 atoms, 48 k-points) on 16 vCPUs, summing to 35 min.", "r²SCAN relaxation, 2 runs (12 atoms): 12 s (75 k-points, 6 steps) and 23 s (60 k-points, spin-polarised, 7 steps) on 4 vCPUs.", "r²SCAN relaxation (96 atoms, 8 k-points, spin-polarised, 5 steps): 5.7 min on 16 vCPUs (Intel Xeon).", "r²SCAN single point with band energies, 5 runs (12 atoms): from 7 s (75 k-points, bands at 27 k-points) to 2.0 min (256 k-points, bands at 111 k-points, spin-polarised) on 4 vCPUs, summing to 4.3 min.", "r²SCAN single point with band energies, 3 runs: from 10 s (12 atoms, 75 k-points, bands at 111 k-points) to 24 min (96 atoms, 48 k-points, bands at 49 k-points, spin-polarised) on 16 vCPUs, summing to 34 min.", "The learned potential PET-MAD, first guess at the structure, which DFT may not use (12 atoms): 13 s on 4 vCPUs (Intel Xeon).", "The learned potential PET-OMat, relaxations of the shaken end members, with the choice of their supercell (96 atoms): 39 s on 4 vCPUs (Intel Xeon).", "icet and the learned potential PET-OMat, search for a special quasirandom structure, and its relaxation to start DFT from, 2 runs (96 atoms): 28 to 31 s each on 4 vCPUs.", "HSE06 single point with band energies (96 atoms, 4 k-points, bands at 1 k-point, spin-polarised): 4.5 min on 32 vCPUs (Intel Xeon).", "Together these used 23 vCPU-hours.", "Its runs, timed or not, include those on its pure end members."]}}